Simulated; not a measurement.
{"series": "The size of S on a site of N in metals", "what_changes": "the host", "about": "These values are gathered from the members' own records, and the series may have further members that aren't given here. A pair of members is compared in the methods that have both. The methods disagree on it if two put it in opposite orders, each by more than any stated margin, and it's otherwise too close to tell if one is within that margin. Signs are counted likewise. A percentage is null where the mean size is within the margin. Agreement between methods doesn't show that they're right.", "quantities": [{"quantity": "the relaxation volume, in Å³", "methods_and_checks": ["Plane-wave PAW DFT, from supercells' stresses, with each method on its own lattice. On about 4×4×4 k-points the main method (PBEsol, or RPBE in Fe, Co and Ni) missed 63 measured volumes of solutes and vacancies in elemental metals by just over 25% of their mean size on average, with every clear sign right, which narrowly fails a mark that was set beforehand. It was worst in iron and for both vacancies that were checked, whose contractions came out about twice the measured ones. No compound was checked. The series' departures from straight lines depend on the k-mesh, and are unsure."], "members": [{"member": "WC-type TaN", "PBEsol": 8.6, "r²SCAN": 9.0, "RPBE": 9.2}, {"member": "rock-salt TiN", "PBEsol": 10.6, "r²SCAN": 11.2, "RPBE": 11.7}, {"member": "rock-salt ZrN", "PBEsol": 10.6, "r²SCAN": 11.3, "RPBE": 11.7}], "agreement": {"margin": 0.7, "all methods": {"on_each_member's_sign": {"agree": 3, "disagree": 0}, "on_each_pair's_order": {"agree": 2, "disagree": 0, "too_close_to_tell": 1}}, "r²SCAN against PBEsol": {"on_each_member's_sign": {"agree": 3, "disagree": 0}, "on_each_pair's_order": {"agree": 2, "disagree": 0, "too_close_to_tell": 1}, "mean_difference": 0.567, "mean_absolute_difference_as_percent_of_the_mean_size": 5.7, "mean_absolute_difference_in_changes_between_members_as_percent_of_their_mean_size": 15.0}, "RPBE against PBEsol": {"on_each_member's_sign": {"agree": 3, "disagree": 0}, "on_each_pair's_order": {"agree": 2, "disagree": 0, "too_close_to_tell": 1}, "mean_difference": 0.933, "mean_absolute_difference_as_percent_of_the_mean_size": 9.4, "mean_absolute_difference_in_changes_between_members_as_percent_of_their_mean_size": 25.0}}}]}